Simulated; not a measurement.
{"formula": "Tl2MnSb2S6", "space_group": "C2/m", "property": "Bader charges", "method": {"name": "r²SCAN+rVV10, with Bader's analysis of the density", "program": "our DFT code", "known_error": "In our tests on over 100 crystals, our DFT code's and VASP's mean charges of an element differed by 0.01 e in the median, and by about 0.3 e at most, in perchlorates, where our DFT code's match a calculation with all the electrons."}, "notes": ["A Bader charge is not an oxidation state: in a salt it's usually smaller, and in an alloy it also counts how the atoms share the space.", "Our own script averages the atoms' charges, and gives any maximum of the density on a bond between two like atoms of a non-metal or metalloid to those atoms.", "Electrons between the atoms, as in an electride, count as an atom's unless the density has a maximum there.", "The values leave out spin–orbit coupling.", "The remaining notes are on the crystal's structure and ground state.", "Without a U, r²SCAN+rVV10 can turn an insulating sulfide or selenide with moments into a metal, as r²SCAN did GaV₄S₈ in our tests, though most such metals had no gap in HSE06 either.", "r²SCAN+rVV10 can give a metal moments that are too large, or that the real one lacks, and can choose the wrong order."], "values": {"mean_charges_e": {"Tl": 0.62, "Mn": 1.31, "Sb": 1.38, "S": -0.89}, "mean_basin_volumes_Å3": {"Tl": 29.3, "Mn": 10.6, "Sb": 18.2, "S": 26.8}}, "structure": {"cell": {"a": 6.568, "b": 11.21, "c": 7.691, "beta": 107.53}, "sites": [["Tl", "4g", 0, 0.1748, 0], ["Mn", "2c", 0, 0, 0.5], ["Sb", "4h", 0, 0.3341, 0.5], ["S", "4i", 0.2514, 0, 0.2948], ["S", "8j", 0.2231, 0.1535, 0.6934]], "relaxed_in": "r²SCAN+rVV10", "starting_structure": "a calculated one from the Alexandria database"}, "ground_state": {"method": "r²SCAN+rVV10", "program": "our DFT code", "energy_above_hull_meV_per_atom": 78, "magnetic_order": "ferromagnetic"}, "run_times": {"this_property": ["Our DFT code, r²SCAN+rVV10 single point with Bader charges (11 atoms, 360 k-points, spin-polarised): 30 s on 16 vCPUs (AMD EPYC)."]}}